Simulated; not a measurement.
{"formula": "V4MoMn", "space_group": "P4/mmm", "property": "orbital make-up of the electronic states", "method": {"name": "r²SCAN, with Löwdin's projections of the states", "program": "our DFT code", "known_error": "In our tests on 61 crystals, our DFT code and VASP agreed within 0.05 eV on a centre and 1 point on a share nine times in ten, but another choice of orbitals often changes a share by 10 to 60% of itself, and typically moves a centre by 0.1 eV, or by 0.3 for an early metal's d and 0.7 for a metal's p."}, "notes": ["Our DFT code projects the states on free atoms' orbitals, made orthogonal by Löwdin's method, and our own script averages over energy, so counts and shares are approximate.", "A shell's centre is the mean energy of the middle 80% of its filled states, over all its element's atoms, and its marks are the means around their 10% and 90% points. Its count includes its share of the bonds, so a formally empty shell has one too.", "Energies are from the Fermi level, and states are counted down to −12 eV, or −17 for V 3d and Mo 4d. A shell may have gaps between its marks, so its centre is a mean and needn't be a level. Weight in a distant band can pull a mark far out, and the centre too.", "Densities of states are of both spins, and are converged to about 5%, except beside narrow peaks and in dips. Those at the Fermi level are averaged over about 0.1 eV, so beside a steep edge they take in its tail.", "The rest of the states lies in shells that aren't named, such as most elements' outer s, or in no orbital, as between the atoms. Most metals' empty p shells aren't projected on, so their neighbours' counts and shares take in part of that weight.", "The remaining notes are on the crystal's structure and ground state.", "r²SCAN can give a metal moments that are too large, or that the real one lacks, and can choose the wrong order."], "values": {"filled_shells": {"V 3d": {"electrons_per_atom": 3.9, "centre_eV": -1.49, "lower_mark_eV": -3.3, "upper_mark_eV": -0.3}, "Mo 4d": {"electrons_per_atom": 5.5, "centre_eV": -2.2, "lower_mark_eV": -3.8, "upper_mark_eV": -0.5}, "Mn 3d": {"electrons_per_atom": 5.9, "centre_eV": -2.09, "lower_mark_eV": -3.3, "upper_mark_eV": -0.6}}, "states_at_the_fermi_level_per_eV_per_atom": 0.91, "mean_states_per_eV_per_atom_in_ranges_from_the_fermi_level": {"−1.5 to 0 eV": 1.52, "−0.3 to 0 eV": 1.23, "0 to 0.3 eV": 0.67, "0 to 1.5 eV": 0.7}, "shares_at_the_fermi_level_percent": {"V 3d": 64, "Mo 4d": 11, "Mn 3d": 10, "the rest": 16}, "states_at_the_fermi_level_per_eV_per_atom_of_its_element": {"V 3d": 0.87, "Mo 4d": 0.58, "Mn 3d": 0.52}}, "structure": {"cell": {"a": 2.986, "c": 9.028}, "sites": [["V", "2g", 0, 0, 0.3391], ["V", "2h", 0.5, 0.5, 0.1701], ["Mo", "1a", 0, 0, 0], ["Mn", "1d", 0.5, 0.5, 0.5]], "relaxed_in": "r²SCAN", "starting_structure": "a calculated one from the Open Quantum Materials Database"}, "ground_state": {"method": "r²SCAN", "program": "our DFT code", "energy_above_hull_meV_per_atom": 28, "magnetic_order": "antiferromagnetic"}, "notes_on_the_results": {"notes": ["Within 1.5 eV of the Fermi level the density of states, per eV and atom and averaged over about 0.1 eV, is highest (1.79) at −0.85 eV. Within 1.5 eV of the Fermi level it is lowest (0.35) at +0.75 eV."]}, "run_times": {"this_property": ["Our DFT code, r²SCAN single point with density of states (12 atoms, 432 k-points, 1,936-point k-mesh for the density of states, spin-polarised): 86 s on 16 vCPUs (AMD EPYC)."]}}